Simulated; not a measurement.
{"material": "amorphous Si₇₃H₂₇ at 1.914 g/cm³", "family": "covalent amorphous films", "design": {"base": "Si", "second": "H", "second_percent": 27, "third": null, "third_percent": 0, "fourth": null, "fourth_percent": 0, "packing": 87}, "nominal_atomic_percent": {"H": 27.0, "Si": 73.0}, "method": "One cell of this glass, which learned potentials quenched from the melt and DFT then relaxed. One cell's values scatter about the glass's. Springs hindered gas molecules from forming while it was hot, and where there is Si they also hinder any O from bonding to C or H. The density is an input. So fast a quench leaves far more dangling bonds than a real film has, and the composition may really crystallise or unmix. VASP then calculated the cells in r²SCAN+rVV10 at one k-point, without spin. A cell counts as relaxed if no force is over 0.15 eV/Å. A learned potential proposes how the ions follow a strain or a field, and directions in which it slides are pinned. That can leave one cell's modulus a fifth too high. The moduli are Voigt's averages, an upper bound. Neighbours are counted within 0.4 Å of the sum of their covalent radii but not across four-membered rings, and their means are over the atoms other than hydrogen. The mean bond length averages each kind of bond's median, and leaves out bonds to hydrogen. The formation energy is from the elements' crystals and molecules, whose runs had their own cutoff and k-meshes, with no correction. The electrons' responses are plain r²SCAN's. The spectrum is of independent electrons on a finer mesh, with the empty bands raised by HSE06's shift. The index is at 633 nm, from ε∞ in a finite field, with that spectrum's dispersion. A defect's absorption can pull a cell's index below √ε∞.", "check_against_measurements": {"summary": "Against measurements on deposited films, at their measured densities, this method's mean error, and its root-mean-square error in a change, were: Young's modulus 15% high and 31% (9 cases, and 4 with no value); index 31% high and 76% (10 cases, and 7 with no value); dielectric constant κ 4% low and 23% (13 cases, and 1 with no value). Over amorphous materials of all sorts, they were 1% high and 2% for 50 bond lengths, and 1% high and 13% for 53 coordination numbers. The index did no better than predicting no change. No formation energy or thermal conductivity was compared.", "properties": {"Young's modulus": {"bar": "missed, with an error in a change of 31%, against a bar of 22% and 143% for predicting no change", "least_change_taken_as_resolved": "37%"}, "dielectric constant κ": {"bar": "missed, with an error in a change of 23%, against a bar of 15% and 40% for predicting no change", "least_change_taken_as_resolved": "27%"}, "mean bond length": {"bar": "missed, with an error in a change of 2.7% among films, against a bar of 2% and 22% for predicting no change", "least_change_taken_as_resolved": "4%"}, "mean coordination number": {"bar": "missed, with an error in a change of 13% (15% among films), against a bar of 10% and 69% for predicting no change", "least_change_taken_as_resolved": "17%"}}, "failed": {"refractive index": "an error in a change of 76%, against a bar of 3.5% and 18% for predicting no change"}}, "caution": "Some of these results are doubtful; see the notes after them.", "atoms_in_the_cell": {"H": 34, "Si": 92}, "density_g_per_cm3": 1.914, "youngs_modulus_gpa": 66.512, "mean_coordination": 4.022, "mean_bond_length_angstrom": 2.355, "formation_energy_ev_per_atom": 0.216, "pressure_gpa": 0.226, "static_dielectric_constant": 10.456, "refractive_index": 3.393, "bulk_modulus_gpa": 40.741, "shear_modulus_gpa": 27.083, "electronic_dielectric_constant": 9.423, "hse06_gap_between_levels_at_gamma_ev": 0.826, "failures": [], "structure_from_the_learned_potential": {"cubic_cell_side_angstrom": 13.145, "positions_angstrom": {"H": [[6.33, 5.824, 6.779], [0.916, 10.535, 10.312], [10.804, 7.88, 12.892], [12.027, 3.853, 12.239], [0.38, 0.352, 10.349], [3.363, 7.139, 9.005], [2.919, 9.355, 8.62], [12.484, 8.33, 10.434], [11.053, 6.166, 7.306], [8.693, 9.303, 0.9], [8.069, 4.621, 9.367], [0.952, 3.098, 0.118], [3.976, 8.758, 12.257], [0.137, 5.169, 10.493], [10.401, 1.543, 7.538], [10.736, 10.465, 0.301], [1.602, 7.029, 11.21], [0.662, 9.17, 0.487], [12.671, 1.888, 11.841], [6.434, 7.619, 8.85], [7.321, 11.829, 12.932], [5.343, 3.496, 10.147], [10.877, 7.119, 9.138], [12.954, 6.568, 7.054], [11.191, 3.593, 8.198], [1.371, 11.541, 12.641], [7.436, 6.947, 10.958], [8.954, 10.069, 10.752], [7.781, 1.495, 10.776], [4.68, 0.128, 12.372], [5.856, 9.58, 0.317], [9.718, 4.608, 11.361], [5.697, 1.508, 10.201], [9.476, 12.454, 12.092]], "Si": [[7.92, 8.917, 2.125], [10.699, 1.025, 9.986], [11.079, 6.904, 0.841], [7.608, 4.181, 4.485], [3.743, 9.158, 2.298], [0.248, 1.472, 7.258], [3.984, 3.679, 2.933], [11.914, 12.154, 4.868], [10.965, 7.627, 3.025], [9.537, 1.991, 2.174], [4.38, 5.497, 4.392], [5.299, 0.813, 4.342], [1.058, 11.284, 4.74], [2.567, 12.374, 6.128], [8.457, 1.383, 9.442], [6.547, 6.237, 4.117], [8.15, 0.574, 6.115], [0.61, 3.982, 9.721], [5.923, 8.517, 7.775], [0.338, 9.928, 1.74], [1.992, 6.399, 12.506], [7.14, 13.045, 8.138], [7.919, 3.484, 8.409], [12.179, 1.281, 5.277], [4.962, 5.211, 6.754], [8.595, 4.398, 12.325], [10.092, 1.916, 6.127], [3.111, 7.338, 3.751], [3.273, 4.413, 12.058], [4.943, 4.881, 10.493], [9.471, 9.195, 3.833], [0.794, 1.21, 11.499], [1.508, 12.846, 8.148], [10.065, 6.094, 6.21], [2.321, 7.81, 5.881], [11.51, 11.128, 1.393], [5.77, 3.165, 7.585], [7.33, 6.715, 1.956], [11.015, 5.572, 4.163], [2.194, 11.015, 2.651], [9.897, 10.144, 9.595], [0.153, 5.963, 0.798], [10.99, 11.37, 6.925], [6.763, 5.797, 11.635], [3.698, 7.841, 0.258], [10.271, 11.368, 3.316], [1.171, 12.912, 0.051], [6.734, 10.762, 7.471], [0.962, 5.935, 6.362], [12.093, 2.612, 8.882], [9.454, 4.149, 3.06], [6.764, 8.124, 5.608], [0.096, 2.594, 3.662], [10.202, 0.606, 12.242], [3.012, 1.292, 8.971], [2.32, 1.936, 3.2], [9.036, 8.259, 5.963], [6.59, 2.213, 5.66], [8.55, 2.19, 0.031], [9.01, 4.008, 6.423], [5.93, 10.014, 1.754], [11.275, 12.035, 9.186], [2.377, 2.496, 7.073], [6.227, 2.349, 0.779], [9.047, 10.124, 7.393], [9.193, 5.491, 1.145], [12.042, 0.098, 0.616], [12.475, 9.616, 7.53], [3.798, 5.757, 8.668], [4.712, 4.206, 0.738], [2.781, 0.066, 1.742], [11.483, 8.455, 9.342], [2.278, 2.729, 10.741], [0.115, 4.895, 4.382], [0.538, 9.191, 5.556], [11.856, 2.096, 1.821], [12.765, 3.729, 0.381], [5.294, 1.214, 8.801], [13.053, 8.37, 3.455], [5.607, 6.374, 0.445], [4.384, 10.933, 6.359], [7.116, 12.477, 4.466], [4.942, 0.385, 0.682], [6.782, 12.129, 1.146], [6.191, 10.399, 5.051], [3.692, 8.973, 7.402], [0.295, 11.114, 9.082], [8.515, 12.895, 2.66], [6.082, 2.635, 3.136], [1.081, 6.427, 2.916], [1.936, 4.596, 7.932], [3.193, 1.258, 5.223]]}}, "structure_relaxed_by_dft": {"cubic_cell_side_angstrom": 13.145, "positions_angstrom": {"H": [[6.346, 5.805, 6.764], [1.042, 10.616, 10.324], [10.786, 7.897, 12.876], [12.026, 3.852, 12.229], [0.39, 0.331, 10.349], [3.426, 7.153, 9.011], [2.834, 9.264, 8.676], [12.743, 8.246, 10.378], [11.064, 6.137, 7.298], [8.686, 9.316, 0.914], [7.969, 4.62, 9.338], [0.945, 3.09, 0.159], [3.971, 8.729, 12.202], [0.161, 5.174, 10.558], [10.397, 1.559, 7.557], [10.687, 10.488, 0.284], [1.622, 6.999, 11.203], [0.581, 9.128, 0.48], [12.665, 1.889, 11.828], [6.333, 7.591, 8.847], [7.293, 11.848, 12.902], [5.363, 3.484, 10.106], [11.066, 7.049, 9.129], [12.953, 6.657, 6.992], [11.136, 3.637, 8.256], [1.415, 11.547, 12.633], [7.429, 6.951, 10.958], [9.12, 9.968, 10.801], [7.78, 1.479, 10.783], [4.647, 0.185, 12.35], [5.86, 9.565, 0.232], [9.701, 4.596, 11.326], [5.711, 1.504, 10.158], [9.443, 12.452, 12.114]], "Si": [[7.894, 8.914, 2.124], [10.695, 1.013, 9.981], [11.072, 6.922, 0.826], [7.596, 4.158, 4.49], [3.737, 9.168, 2.274], [0.218, 1.52, 7.27], [3.933, 3.696, 2.928], [11.87, 12.164, 4.857], [10.945, 7.644, 3.016], [9.512, 1.98, 2.166], [4.374, 5.501, 4.385], [5.224, 0.722, 4.291], [0.998, 11.334, 4.677], [2.484, 12.39, 6.068], [8.45, 1.369, 9.44], [6.56, 6.223, 4.117], [8.187, 0.528, 6.103], [0.603, 4.01, 9.736], [5.896, 8.554, 7.787], [0.292, 9.919, 1.724], [1.996, 6.375, 12.509], [7.148, 13.019, 8.131], [7.899, 3.462, 8.393], [12.176, 1.293, 5.282], [4.97, 5.199, 6.738], [8.588, 4.402, 12.309], [10.091, 1.913, 6.133], [3.133, 7.362, 3.744], [3.271, 4.379, 12.05], [4.944, 4.86, 10.479], [9.428, 9.184, 3.848], [0.788, 1.199, 11.499], [1.487, 12.888, 8.106], [10.059, 6.094, 6.211], [2.396, 7.872, 5.883], [11.453, 11.117, 1.404], [5.765, 3.112, 7.502], [7.333, 6.701, 1.955], [11.001, 5.579, 4.154], [2.162, 11.022, 2.609], [10.071, 10.036, 9.649], [0.146, 5.965, 0.815], [11.032, 11.345, 6.942], [6.753, 5.797, 11.628], [3.697, 7.841, 0.232], [10.212, 11.368, 3.331], [1.159, 12.904, 0.056], [6.935, 10.697, 7.561], [0.977, 6.002, 6.336], [12.064, 2.648, 8.897], [9.445, 4.133, 3.068], [6.702, 8.118, 5.604], [0.07, 2.623, 3.672], [10.197, 0.596, 12.246], [3.002, 1.32, 8.914], [2.287, 1.955, 3.2], [8.991, 8.227, 5.98], [6.591, 2.121, 5.597], [8.549, 2.193, 0.016], [9.01, 3.999, 6.415], [5.912, 9.995, 1.676], [11.326, 12.016, 9.202], [2.348, 2.56, 7.046], [6.242, 2.353, 0.815], [9.168, 10.027, 7.474], [9.201, 5.474, 1.142], [12.039, 0.087, 0.64], [12.58, 9.637, 7.54], [3.807, 5.763, 8.659], [4.715, 4.199, 0.744], [2.768, 0.089, 1.743], [11.685, 8.386, 9.335], [2.274, 2.715, 10.717], [0.113, 4.931, 4.374], [0.592, 9.239, 5.55], [11.839, 2.097, 1.828], [12.747, 3.727, 0.386], [5.284, 1.185, 8.76], [13.033, 8.392, 3.485], [5.6, 6.368, 0.449], [4.353, 11.167, 6.625], [7.087, 12.443, 4.49], [4.919, 0.404, 0.669], [6.747, 12.13, 1.122], [6.166, 10.437, 5.313], [3.671, 9.115, 7.445], [0.362, 11.152, 9.106], [8.457, 12.885, 2.652], [6.001, 2.597, 3.176], [1.082, 6.471, 2.917], [1.908, 4.65, 7.931], [3.153, 1.291, 5.226]]}}, "notes_on_the_results": {"known_limit": "A later test found that the cells of amorphous Si₇₃H₂₇ at 1.914 g/cm³ (a packing of 87) have partly unmixed. On average, Si is 92% of the atoms in a cell's richer half and 55% in the other, where a random mix would give about 79% and 67%. The means over the cells may therefore depend on their size, and needn't be a uniform film's. "}, "run_times": ["melt and quenches on learned NEPs in LAMMPS, and an anneal on PET-MAD-S 1.6, 6 runs (125 to 126 atoms): 5,116 to 5,196 s each on 4 vCPUs (AMD EPYC).", "r²SCAN+rVV10 relaxation in VASP, 6 runs (125 to 126 atoms): 371 to 806 s each on 16 vCPUs (AMD EPYC, Intel Xeon).", "r²SCAN response to a field in VASP, 4 runs (125 to 126 atoms): 660 to 1,163 s each on 16 vCPUs (AMD EPYC, Intel Xeon).", "r²SCAN+rVV10 force constants in VASP, 4 runs (125 to 126 atoms): 527 to 681 s each on 16 vCPUs (AMD EPYC).", "r²SCAN+rVV10 elastic constants in VASP, 6 runs (125 to 126 atoms): 530 to 1,043 s each on 16 vCPUs (AMD EPYC, Intel Xeon).", "HSE06 levels in VASP, 4 runs (125 to 126 atoms): 103 to 147 s each on 16 vCPUs (AMD EPYC, Intel Xeon).", "r²SCAN optical spectrum in VASP, 4 runs (125 to 126 atoms): 356 to 466 s each on 16 vCPUs (AMD EPYC).", "r²SCAN response to a field in VASP (again, by damped steps, as the Born charges had missed their sum rule) (126 atoms): 2,106 s on 16 vCPUs (AMD EPYC)."]}